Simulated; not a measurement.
{"formula": "Rb2CuHgBr5", "space_group": "Cmc2_1", "property": "relaxed structure and formation energy", "method": {"name": "r²SCAN+rVV10", "program": "dft"}, "notes": ["A learned potential took the relaxation's first steps, and DFT finished it. No distortion of lower symmetry was looked for, except any that an order of spins or orbitals brings, so the crystal may be unstable against one.", "The values with spin–orbit coupling rest on a further run, with no atom moved. All the others leave it out.", "The hull is built from a list of measured and predicted phases of these elements, in the same method. Most of those were relaxed by a learned potential and then loosely by DFT, which in a few left the potential's cell as it was.", "In our tests the cohesive energies of 22 transition metals missed by 0.4 eV per atom on average, and a compound carries its elements' errors in proportion.", "A label such as Rb1 counts that element's sites, in the structure's order.", "The formation energy is relative to bcc Rb, fcc Cu, solid Hg and solid Br₂.", "Our list of phases has no other structure of this formula, so none was compared.", "r²SCAN binds monovalent Cu in halides too weakly against divalent Cu and the metal, by 0.3 to 0.5 eV for each Cu atom in our tests against measurement. So it makes the real CuCl, CuBr and CuI unstable, and halides with less Cu too stable.", "r²SCAN+rVV10 puts Cu's and Ag's filled d levels too high, so such a compound's gap is typically 1 to 2 eV too narrow, and can close."], "caution": "Some of these results are doubtful; see the notes after them.", "structure": {"cell": {"a": 4.33, "b": 18.998, "c": 13.745}, "sites": [["Rb", "4a", 0, 0.1183, 0], ["Rb", "4a", 0, 0.1296, 0.3747], ["Cu", "4a", 0, 0.4401, 0.2823], ["Hg", "4a", 0, 0.2047, 0.6745], ["Br", "4a", 0, 0.0601, 0.6906], ["Br", "4a", 0, 0.2966, 0.0381], ["Br", "4a", 0, 0.3089, 0.3243], ["Br", "4a", 0, 0.3453, 0.6868], ["Br", "4a", 0, 0.4955, 0.9296]], "relaxed_in": "r²SCAN+rVV10", "before_relaxation": {"source": "a calculated one from the Alexandria database", "space_group": "Cmc2_1", "cell": {"a": 4.449, "b": 19.905, "c": 14.346}, "sites": [["Rb", "4a", 0, 0.1223, 0], ["Rb", "4a", 0, 0.1277, 0.3803], ["Cu", "4a", 0, 0.4275, 0.2932], ["Hg", "4a", 0, 0.2094, 0.6766], ["Br", "4a", 0, 0.0727, 0.7045], ["Br", "4a", 0, 0.2964, 0.0432], ["Br", "4a", 0, 0.3035, 0.3277], ["Br", "4a", 0, 0.3444, 0.6889], ["Br", "4a", 0, 0.4998, 0.925]]}}, "values": {"formation_energy_eV_per_atom": -1.145, "energy_above_hull_meV_per_atom": 21, "cohesive_energy_eV_per_atom": 2.69, "band_gap_eV": 0.66, "gap_is_direct": true, "least_direct_gap_eV": 0.66, "density_g_per_cm3": 4.9, "volume_Å3_per_atom": 31.41, "magnetic_order": "none", "formation_energy_with_spin_orbit_eV_per_atom": -1.139, "band_gap_with_spin_orbit_eV": 0.65, "least_direct_gap_with_spin_orbit_eV": 0.65, "dimensions_of_bonding": 3, "is_polar": true, "nearest_neighbours_Å": {"Cu–Br": 2.37, "Hg–Br": 2.68, "Rb–Br": 3.3}, "neighbours": {"Rb1": "9 Br (7 at 3.33 to 3.53 and 2 at 4.28 to 4.39 Å) and 2 Cu at 3.86 Å", "Rb2": "7 Br at 3.30 to 3.48 Å", "Cu": "4 Br (1 at 2.37, 2 at 2.51 and 1 at 2.56 Å) [CuBr₄, with angles of 96, 108, 116 and 120°]", "Hg": "6 Br at 2.68 to 3.00 Å [HgBr₆ octahedron, uneven bonds, angles 82 to 98°]", "Br1": "2 Cu at 2.51 Å (120° apart), 1 Hg at 2.76 Å and 3 Rb (1 at 4.28, 1 at 4.39 and 1 at 4.40 Å)", "Br2": "2 Hg at 2.86 Å (98° apart) and 3 Rb (2 at 3.42 and 1 at 3.43 Å)", "Br3": "1 Cu at 2.56 Å, 2 Hg at 3.00 Å and 3 Rb (1 at 3.48 and 2 at 3.53 Å)", "Br4": "1 Hg at 2.68 Å and 4 Rb (2 at 3.40 and 2 at 3.43 Å)", "Br5": "1 Cu at 2.37 Å and 4 Rb (2 at 3.30 and 2 at 3.33 Å)"}, "shortest_distances_of_other_pairs_Å": {"Cu–Hg": 3.8}, "lowest_mixture_of_other_formulas": [{"formula": "Rb4HgBr6", "space_group": "R-3c", "share_of_atoms": 0.407, "formation_energy_eV_per_atom": -1.616, "structure_is_by_analogy": true}, {"formula": "RbHgBr3", "space_group": "Pnma", "share_of_atoms": 0.37, "formation_energy_eV_per_atom": -1.157, "structure_is_by_analogy": true}, {"formula": "Cu3Br4", "space_group": "P-43m", "share_of_atoms": 0.194, "formation_energy_eV_per_atom": -0.405, "structure_is_from": "OQMD"}, {"formula": "Cu", "share_of_atoms": 0.028}], "energy_above_that_mixture_meV_per_atom": 21}, "notes_on_the_results": {"notes": ["With a gap as narrow as this crystal's, r²SCAN+rVV10 can put the wrong valley lowest, as it does in Ge.", "Through its 4 Br, Cu shares edges with 2 Hg, and corners with 2 Cu (Cu–Br–Cu 120°). Through its 6 Br, Hg shares edges with 2 Cu and 2 Hg. That count leaves out Rb.", "No lower state came from starting with parallel or opposed spins.", "The band gap is direct, at Γ."], "on_the_method": {"known_error": "On compounds with a large volume per atom in our tests, it missed measured formation enthalpies by 0.06 eV per atom and volumes by 1.7% on average. Its competing phases and elements may have used any of our builds. Put on one zero, their energies agreed within 0.13 meV per atom in nine of ten, but about one magnetic run in fifty ended in another state."}}, "run_times": {"relaxation_and_ground_state": ["The learned potential PET-MAD, first guess at the structure, which DFT may not use (18 atoms): 14 s on 4 vCPUs (Intel Xeon).", "r²SCAN+rVV10 single point, 3 runs (18 atoms): from 20 s (24 k-points, light settings) to 62 s (20 k-points, spin-polarised) on 4 vCPUs (Intel Xeon), summing to 1.9 min.", "r²SCAN+rVV10 single point, 2 runs: 24 s (36 atoms, 12 k-points, spin-polarised, light settings) and 27 s (18 atoms, 80 k-points) on 16 vCPUs (Intel Xeon).", "r²SCAN+rVV10 relaxation (18 atoms, 40 k-points, 7 steps): 41 s on 16 vCPUs (Intel Xeon).", "r²SCAN+rVV10 single point with band energies, 2 runs (18 atoms, 80 k-points): 19 s (bands at 69 k-points) and 24 s (bands at 4 k-points) on 16 vCPUs.", "r²SCAN+rVV10+SOC single point with band energies (18 atoms, 24 k-points, bands at 8 k-points): 53 s on 16 vCPUs (Intel Xeon).", "Together these used 59 vCPU-minutes."]}}